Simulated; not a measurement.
{"formula": "La3AlC", "space_group": "Pm-3m", "property": "phonon spectrum", "method": {"name": "harmonic phonons by finite displacements in r²SCAN", "program": "Our DFT code for the forces and phonopy 4.13 for the interpolation, with our own scripts for the force constants and sums", "known_error": "In our tests of r²SCAN, 11 of 136 crystals with a measured structure had an imaginary mode, and in 7 crystals whose lowest mode was at 20i to 73i cm⁻¹, VASP's lay within 9 cm⁻¹ of it."}, "notes": ["The force constants are from frozen waves at 6 distinct wavevectors, on a superlattice that is at least 18 Å across.", "The electrons are smeared by 0.15 eV, which weakens any anomaly that comes from the Fermi surface.", "The zone's boundary is listed only where a wave doubles the cell.", "In a metal an imaginary mode can depend on the functional: in our test on a compound without moments, one of about 70i cm⁻¹ in r²SCAN was a real 75 in PBEsol.", "The k-points can move a metal's low modes far: in our tests a denser mesh raised one by half in one metal, and made a large imaginary one real in another.", "The dispersion's lines are in the reciprocal axes of the conventional cell, and run from Γ up to the wave that doubles the primitive cell. A point with * is interpolated, which is least sure for the lowest branches, and can make a real mode imaginary.", "A negative frequency is an imaginary one."], "caution": "Some of these results are doubtful; see the notes after them.", "structure": {"cell": {"a": 5.219}, "sites": [["La", "3c", 0, 0.5, 0.5], ["Al", "1a", 0, 0, 0], ["C", "1b", 0.5, 0.5, 0.5]], "relaxed_in": "r²SCAN", "starting_structure": "a calculated one from the Materials Project"}, "values": {"has_imaginary_modes": true, "most_imaginary_frequency_cm-1": -249, "most_imaginary_at": "Γ", "highest_frequency_cm-1": 394, "optical_frequencies_at_gamma_cm-1": [-249, -249, -249, -48, -48, -48, 118, 118, 118, 137, 137, 137], "frequencies_at_zone_boundary_cm-1": {"X": [-113, -113, 50, 63, 63, 70, 70, 88, 118, 118, 125, 137, 137, 168, 383], "R": [-29, -29, -29, 93, 93, 93, 106, 106, 132, 132, 132, 189, 394, 394, 394], "M": [-10, 65, 65, 66, 66, 103, 103, 110, 147, 149, 149, 159, 217, 380, 380]}, "dispersion_cm-1": {"(ζ, 0, 0)": {"ζ = 0": [-249, -249, -249, -48, -48, -48, 0, 0, 0, 118, 118, 118, 137, 137, 137], "ζ = 1/8*": [-224, -224, -181, -42, -41, -41, 21, 21, 38, 120, 120, 124, 136, 136, 140], "ζ = 1/4*": [-168, -168, -11, 20, 20, 40, 40, 55, 122, 122, 122, 135, 135, 151, 208], "ζ = 3/8*": [-124, -124, 41, 55, 55, 62, 62, 80, 120, 120, 126, 136, 136, 163, 340], "ζ = 1/2": [-113, -113, 50, 63, 63, 70, 70, 88, 118, 118, 125, 137, 137, 168, 383]}, "(ζ, ζ, 0)": {"ζ = 0": [-249, -249, -249, -48, -48, -48, 0, 0, 0, 118, 118, 118, 137, 137, 137], "ζ = 1/8*": [-196, -163, -141, -37, -35, -30, 30, 36, 52, 120, 122, 131, 135, 139, 142], "ζ = 1/4": [5, 36, 37, 41, 43, 79, 97, 114, 122, 133, 134, 139, 153, 233, 261], "ζ = 3/8*": [16, 59, 61, 61, 61, 98, 106, 113, 145, 146, 146, 158, 199, 345, 355], "ζ = 1/2": [-10, 65, 65, 66, 66, 103, 103, 110, 147, 149, 149, 159, 217, 380, 380]}, "(ζ, ζ, ζ)": {"ζ = 0": [-249, -249, -249, -48, -48, -48, 0, 0, 0, 118, 118, 118, 137, 137, 137], "ζ = 1/8*": [-128, -128, -90, -34, -23, -23, 44, 44, 64, 121, 121, 138, 139, 139, 146], "ζ = 1/4*": [11, 31, 31, 70, 70, 87, 113, 113, 138, 138, 147, 158, 271, 271, 302], "ζ = 3/8*": [-17, 12, 12, 90, 90, 95, 107, 107, 135, 135, 144, 178, 366, 366, 375], "ζ = 1/2": [-29, -29, -29, 93, 93, 93, 106, 106, 132, 132, 132, 189, 394, 394, 394]}}, "density_of_states": {"bin_width_cm-1": 20, "percent_of_modes": [3, 8, 8, 8, 8, 12, 12, 14, 3, 1, 1, 1, 1, 1, 1, 1, 1, 2, 3, 2], "percent_imaginary": 7.2}, "mean_frequency_cm-1": null, "zero_point_energy_meV_per_atom": null, "vibrational_entropy_J_per_K_mol_atoms": null, "isochoric_heat_capacity_J_per_K_mol_atoms": null}, "ground_state": {"method": "r²SCAN", "program": "our DFT code", "energy_above_hull_meV_per_atom": 37, "magnetic_order": "none"}, "notes_on_the_results": {"notes": ["The imaginary modes weren't calculated again with more k-points, although too few can make one where the bands are steep.", "There are imaginary modes at 4 of the 6 wavevectors that were calculated. The lowest calculated mode is 249i cm⁻¹ at Γ. It has 96% of its kinetic energy on C. C moves furthest. So the crystal, as calculated, would distort at 0 K, unless zero-point motion prevents it. Heat can make such a structure stable, which harmonic phonons can't show.", "The sums over the modes don't count as values, since they need every mode to be real. With every imaginary mode, which is 7.2% of all, taken as a real one of the same size, the sums over the zone give a mean frequency of 127 cm⁻¹, a zero-point energy of 23.7 meV per atom, and at 298 K an entropy of 44.7 and a heat capacity of 23.8 J/(K·mol of atoms)."]}, "run_times": {"this_property": ["Our DFT code, r²SCAN single point (5 atoms, 864 k-points): 13 s on 4 vCPUs (AMD EPYC).", "Our DFT code, r²SCAN single point, 15 runs: from 18 s (5 atoms, 864 k-points) to 4.2 min (20 atoms, 216 k-points) on 16 vCPUs, summing to 19 min.", "phonopy, phonon spectrum and thermal properties from given force constants (5 atoms): 1 s on 4 vCPUs (Intel Xeon).", "phonopy, phonon density of states from given force constants (5 atoms): 2 s on 4 vCPUs (Intel Xeon).", "phonopy, phonon dispersion from given force constants (5 atoms): 1 s on 4 vCPUs (Intel Xeon).", "Together these used 5.0 vCPU-hours."]}}